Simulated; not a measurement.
{"formula": "IrSi64", "space_group": "P-43m", "property": "orbital make-up of the electronic states", "method": {"name": "r²SCAN, with Löwdin's projections of the states", "program": "our DFT code", "known_error": "In our tests on 61 crystals, our DFT code and VASP agreed within 0.05 eV on a centre and 1 point on a share nine times in ten, but another choice of orbitals often changes a share by 10 to 60% of itself, and typically moves a centre by 0.1 eV, or by 0.3 for an early metal's d and 0.7 for a metal's p."}, "notes": ["Our DFT code projects the states on free atoms' orbitals, made orthogonal by Löwdin's method, and our own script averages over energy, so counts and shares are approximate.", "A shell's centre is the mean energy of the middle 80% of its filled states, over all its element's atoms, and its marks are the means around their 10% and 90% points. Its count includes its share of the bonds, so a formally empty shell has one too.", "Energies are from the Fermi level, and states are counted down to −12 eV, or −17 for Si 3p. A shell may have gaps between its marks, so its centre is a mean and needn't be a level. Weight in a distant band can pull a mark far out, and the centre too.", "Densities of states are of both spins, and are converged to about 5%, except beside narrow peaks and in dips. Those at the Fermi level are averaged over about 0.1 eV, so beside a steep edge they take in its tail.", "The rest of the states lies in shells that aren't named, such as most elements' outer s, or in no orbital, as between the atoms. Most metals' empty p shells aren't projected on, so their neighbours' counts and shares take in part of that weight.", "These states are calculated without spin–orbit coupling, which would split Ir 5d."], "caution": "The crystal's structure or ground state is in some doubt; see the notes after the results.", "structure": {"cell": {"a": 10.896}, "sites": [["Ir", "1a", 0, 0, 0], ["Si", "4e", 0.1304, 0.1304, 0.1304], ["Si", "4e", 0.2533, 0.2533, 0.2533], ["Si", "4e", 0.6249, 0.6249, 0.6249], ["Si", "4e", 0.7497, 0.7497, 0.7497], ["Si", "6f", 0.249, 0, 0], ["Si", "6g", 0.2502, 0.5, 0.5], ["Si", "12h", 0.2494, 0.5, 0], ["Si", "12i", 0.1251, 0.1251, 0.6261], ["Si", "12i", 0.3758, 0.3758, 0.1245]], "relaxed_in": "r²SCAN", "starting_structure": "a calculated one from the Open Quantum Materials Database"}, "values": {"filled_shells": {"Ir 5d": {"electrons_per_atom": 8.3, "centre_eV": -3.38, "lower_mark_eV": -7.1, "upper_mark_eV": -0.5}, "Si 3p": {"electrons_per_atom": 2.8, "centre_eV": -4.01, "lower_mark_eV": -8.9, "upper_mark_eV": -1.5}}, "states_at_the_fermi_level_per_eV_per_atom": 0.12, "mean_states_per_eV_per_atom_in_ranges_from_the_fermi_level": {"−1.5 to 0 eV": 0.2, "−0.3 to 0 eV": 0.13, "0 to 0.3 eV": 0.051, "0 to 1.5 eV": 0.14}, "shares_at_the_fermi_level_percent": {"Si 3p": 64, "Ir 5d": 26, "the rest": 10}, "states_at_the_fermi_level_per_eV_per_atom_of_its_element": {"Ir 5d": 2.03, "Si 3p": 0.077}}, "ground_state": {"method": "r²SCAN", "program": "our DFT code", "energy_above_hull_meV_per_atom": 59, "magnetic_order": "ferromagnetic", "kind_of_order_is_decided_in_this_method": false}, "notes_on_the_results": {"notes": ["Within 1.5 eV of the Fermi level the density of states, per eV and atom and averaged over about 0.1 eV, is highest (0.39) at −1.20 eV. Within 1.5 eV of the Fermi level it is lowest (0.004) at +0.30 eV.", "The remaining notes are on the crystal's structure and ground state.", "The magnetic order is undecided, since the lowest states are too close to rank with confidence. DFT often gives a metal weak moments that the real one lacks, so this one's may not be real."]}, "run_times": {"this_property": ["Our DFT code, r²SCAN single point with density of states (65 atoms, 4×4×4 k-mesh, 6×6×6 k-mesh for the density of states, spin-polarised): 7.7 min on 16 vCPUs (AMD EPYC)."]}}